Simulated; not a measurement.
{"formula": "Ni2Rh3Pt3", "space_group": "Pmmm", "property": "magnetocrystalline anisotropy and orbital moments", "method": {"name": "r²SCAN with spin–orbit coupling, in the projected form, by second variation, summed by tetrahedra", "program": "dft", "known_error": "On 20 ferromagnetic metals in our tests, given their measured structures and orders, it had the measured easy direction for 16 and the anisotropy constant within a factor of two for 10, but another order can reverse its sign. r²SCAN has no unique form for spins that can tilt. On 60 random magnets with small cells, in the DFT code but with smearing, older PAW data and coarser k-meshes, the spin–orbit part in its multicollinear form, which we trust less, differed from the projected form's by a median of 21%, and had the other sign for 6. In the projected form, second variation came within 10% of self-consistent runs for 56 of the 58 of those that had both."}, "notes": ["The anisotropy is for 0 K, and includes the dipolar energy. We haven't tested the orbital moments against measurements.", "An element's sites are numbered as they come in the structure.", "The remaining notes are on the crystal's structure and ground state.", "r²SCAN can give a metal moments that are too large, or that the real one lacks, and can choose the wrong order."], "caution": "Some of these results are doubtful; see the notes after them.", "structure": {"cell": {"a": 3.784, "b": 3.796, "c": 7.626}, "sites": [["Ni", "2q", 0, 0, 0.2457], ["Rh", "1b", 0.5, 0, 0], ["Rh", "1e", 0, 0.5, 0], ["Rh", "1g", 0, 0.5, 0.5], ["Pt", "1d", 0.5, 0, 0.5], ["Pt", "2t", 0.5, 0.5, 0.2475]], "relaxed_in": "r²SCAN", "starting_structure": "a calculated one from the Alexandria database"}, "values": {"anisotropy_constant_MJ_per_m3": 0.22, "anisotropy_energy_meV_per_magnetic_atom": 0.038, "easy_axis": "a", "hard_axis": "b", "direction_is_clear_of_the_k_point_error": false, "spin_magnetisation_T": 0.43, "orbital_moments_μB": {"spins along a": {"Ni": 0.036, "Rh1": 0.046, "Rh2": 0.064, "Rh3": 0.052, "Pt1": 0.045, "Pt2": 0.049}, "spins along c": {"Ni": 0.023, "Rh1": 0.04, "Rh2": 0.066, "Rh3": 0.039, "Pt1": 0.043, "Pt2": 0.067}}}, "ground_state": {"method": "r²SCAN", "program": "dft", "energy_above_hull_meV_per_atom": 26, "magnetic_order": "ferromagnetic"}, "notes_on_the_results": {"notes": ["Spin–orbit coupling is added to the collinear state by second variation. In r²SCAN the spin moments within atomic spheres are Ni 1.03, Rh1 0.63, Rh2 0.59, Rh3 0.38, Pt1 0.13, Pt2 0.22 μB. The magnetic atoms are taken to be those of Ni, Rh1 and Rh2.", "The easiest direction comes out as a. Spins along c cost 0.0377 meV per magnetic atom more, and along b, the hardest, 0.1246. The barrier between the first two is K = 0.220 MJ/m³, to within about 0.143 from the k-points and how they are summed. K is too near its error, so which direction is easier isn't settled.", "In meV per magnetic atom, the energy along c less that along a is made of +0.0177 from spin–orbit coupling in second variation with smearing, +0.0205 from removing the smearing and −0.0004 from the dipolar fields between the atoms (without a sample's shape). Half the change in each element's spin–orbit energy is Ni +0.1182, Rh −0.0470, Pt −0.0261. That splits what two elements cause together equally between them, and would add up to the first part if second order were exact. Here the shares add up to +0.0451, which is far from it, so they are at best a rough guide to which element causes the anisotropy.", "Orbital moments are means over a site's atoms, projected on orthogonalised (Löwdin) atomic orbitals, in second variation, and positive where parallel to the atom's spin.", "The anisotropy field 2|K|/M would be 1.30 T and the hardness 1.23, but no field, magnetic hardness or energy product is given as a value, since K's sign isn't settled.", "The elements' parts nearly cancel, so second variation may be far off a self-consistent result.", "The dipolar part is summed over the spin density of the run without spin–orbit coupling. It leaves out each atom's field on itself, taking an atom to be all the points that lie nearest to it.", "In its projected form, r²SCAN sees the spin density only along the direction that is being tested, so a tilt of the spins away from that direction has no exchange field.", "The finest k-mesh has 13,230 points. The directions' energies are summed on it by tetrahedra, which have no smearing but converge more slowly with the k-mesh. The density, the spin and orbital moments and the elements' shares have a Gaussian smearing of 0.1 eV. The PAW data and the cutoff, of 627 eV, are the defaults of the DFT code."]}, "run_times": {"this_property": ["r²SCAN single point (8 atoms, 490 k-points, spin-polarised): 29 s on 8 vCPUs (Intel Xeon).", "NumPy and SciPy, dipolar sum over the spin density: 3 s on 8 vCPUs (Intel Xeon).", "r²SCAN single point with force-theorem magnetic anisotropy, continued from the converged state, 2 runs (8 atoms, 490 k-points, spin-polarised): 4.3 min (3,920-point k-mesh for the non-self-consistent bands) and 10 min (13,230-point k-mesh for the non-self-consistent bands) on 8 vCPUs (Intel Xeon).", "Together these used 2.0 vCPU-hours."]}}